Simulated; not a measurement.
{"formula": "Ca5Hg3", "space_group": "I4/mcm", "property": "optical response and colour of a metal", "method": {"name": "r²SCAN", "program": "dft", "known_error": "In our tests on 21 metals, its reflectance near 633 nm missed the measured one by 4 percentage points in the median, but by 19 to 28 in copper, TiN and AuAl₂, and in an earlier test by 38 in VN."}, "notes": ["The spectrum is that of independent particles, without local fields or spin–orbit coupling. The free electrons' damping isn't calculated, but taken as 0.1 eV. The transitions between bands are smeared by 0.1 eV, and their lifetimes, which would smooth peaks and dips, are left out.", "A reflectance is a flat surface's at normal incidence, and the colour is that of its mirror reflection in daylight. They and ε are means over polarisations. The film is free-standing and has that mean ε, and the sunlight is AM1.5G. The sphere is far smaller than the wavelength, and a value for a range is a mean over photon energy. The dip is the lowest clear local minimum from 390 to 750 nm, and its place is only rough.", "The lowest plasmon is taken as the first energy at which ε₁ rises through zero with an ε₂ under 2, or under 5 if that zero is sharp. The strongest peak of energy loss can lie far higher."], "caution": "The crystal's structure or ground state is in some doubt; see the notes after the results.", "structure": {"cell": {"a": 8.181, "c": 14.667}, "sites": [["Ca", "4c", 0, 0, 0], ["Ca", "16l", 0.1659, 0.6659, 0.1469], ["Hg", "4a", 0, 0, 0.25], ["Hg", "8h", 0.3676, 0.8676, 0]], "relaxed_in": "r²SCAN", "starting_structure": "a measured one from the Crystallography Open Database"}, "values": {"unscreened_plasma_energy_of_free_electrons_eV": 2.98, "least_unscreened_plasma_energy_over_polarisations_eV": 2.79, "polarisation_of_plasmon_and_onset": "along c", "lowest_plasmon_eV": 3.93, "interband_onset_eV": null, "width_of_clear_window_above_plasmon_eV": 0.0, "reflectance_percent": {"450 nm": 73, "550 nm": 72, "633 nm": 71, "650 nm": 70}, "permittivity_at_633_nm": {"ε1": -11, "ε2": 10}, "dip_in_reflectance": {"wavelength_nm": 740, "reflectance_percent": 69}, "interband_ε2": {"0.5 eV": 100, "0.75 eV": 43, "1 eV": 31, "1.25 eV": 21, "1.5 eV": 14, "2 eV": 9.5, "3 eV": 1.6, "5 eV": 5.1}, "plasmonic_quality_−ε1/ε2_at_633_nm": 1.1, "colour_CIELAB": {"L*": 88, "a*": 0, "b*": -1, "C*": 1}, "sunlight_absorbed_by_an_opaque_piece_percent": 27, "daylight_through_a_10_nm_film_percent": 44, "width_of_hyperbolic_range_eV": 0.0, "absorption_of_a_small_sphere_in_water_um2_per_um3": {"400 to 700 nm": 56, "700 to 1350 nm": 5.5}, "mean_interband_ε2_from_800_to_2500_nm": 36}, "ground_state": {"method": "r²SCAN", "program": "dft", "energy_above_hull_meV_per_atom": 8, "magnetic_order": "none"}, "notes_on_the_results": {"notes": ["The free electrons' plasma energy is 2.98 eV (2.8 across c and 3.3 along c). The plasmon is given for light polarised along c, where the crystal conducts best. With the transitions between bands, the lowest plasmon lies at 3.93 eV, where that polarisation's ε₁ rises through zero and ε₂, with the free electrons' part, is 1.7. By axis, the lowest plasmons are: 3.67 eV across c and 3.93 eV along c.", "Up to 8 eV, the mean ε₂ of the transitions between bands has a local peak of 5.5 at 5.1 eV. For light polarised along c, the ε₂ of the transitions between bands is already over 1 at 0.3 eV, the lowest energy that is looked at, so no onset is given. It is over 1 at the plasmon, so no clear window, in which it would stay under 1, opens there.", "Between 0.5 and 5 eV, a small sphere of it in water absorbs with its most prominent peak at 3.05 eV, where its cross-section for each volume is 203 μm² per μm³ and ε is −3.2 + 1.4i for the polarisation that absorbs most. The sphere's plasmon needs ε₁ near −3.5 and a small ε₂.", "From 3.67 eV to 3.92 eV, ε₁ is negative for one polarisation and positive for another, and that is the widest of several such stretches. But to count as hyperbolic it has to be larger in size than ε₂ in both, and no such range is 0.05 eV wide. Within that stretch it comes nearest at 3.79 eV, where ε is 0.42 + 1.7i across c and −0.43 + 1.8i along c.", "The remaining notes are on the crystal's structure and ground state.", "Learned potentials relaxed some other structures of this formula and put them higher, and DFT didn't calculate them, so one may still be lower."]}, "run_times": {"this_property": ["r²SCAN single point with independent-particle optics (16 atoms, 147 k-points, 295 bands, k·p interpolation between the k-points): 3.5 min on 4 vCPUs (AMD EPYC)."]}}